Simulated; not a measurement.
{"formula": "C12H15ClN4O7", "space_group": "P-1", "property": "electric field gradients and quadrupole couplings", "method": {"name": "r²SCAN+rVV10", "program": "dft", "known_error": "In our tests on 74 crystals, 83 quadrupole couplings of various elements lay typically 10% from the measured ones, and within 25% four times in five, though small ones can be far off."}, "notes": ["The gradients are for atoms at rest. Vzz is the tensor's principal value of largest size. A coupling is the size of eQVzz/h, for the isotope's tabulated quadrupole moment Q (Stone, IAEA, INDC(NDS)-0833, 2021). A site's number counts its element's sites in the structure's order.", "Our tests had no ²H, and no ¹⁴N in a molecule. Where water or a CH₃, NH₃ or NH₄ group turns, a measured coupling is an average, and can be far smaller."], "caution": "Some of these results are doubtful; see the notes after them.", "values": {"sites": {"C1": {"Vzz_1e21_V_per_m2": 3.32, "asymmetry": 0.17}, "C2": {"Vzz_1e21_V_per_m2": 2.75, "asymmetry": 0.54}, "C3": {"Vzz_1e21_V_per_m2": 3.44, "asymmetry": 0.22}, "C4": {"Vzz_1e21_V_per_m2": 2.47, "asymmetry": 0.43}, "C5": {"Vzz_1e21_V_per_m2": 3.13, "asymmetry": 0.19}, "C6": {"Vzz_1e21_V_per_m2": 3.44, "asymmetry": 0.04}, "C7": {"Vzz_1e21_V_per_m2": 3.53, "asymmetry": 0.27}, "C8": {"Vzz_1e21_V_per_m2": 2.28, "asymmetry": 0.19}, "C9": {"Vzz_1e21_V_per_m2": 3.3, "asymmetry": 0.5}, "C10": {"Vzz_1e21_V_per_m2": 3.3, "asymmetry": 0.4}, "C11": {"Vzz_1e21_V_per_m2": 4.42, "asymmetry": 0.08}, "C12": {"Vzz_1e21_V_per_m2": 3.52, "asymmetry": 0.13}, "H1": {"Vzz_1e21_V_per_m2": 3.67, "asymmetry": 0.12, "isotope": "2H", "quadrupole_coupling_size_MHz": 0.254, "highest_NQR_line_MHz": 0.198}, "H2": {"Vzz_1e21_V_per_m2": 2.78, "asymmetry": 0.07, "isotope": "2H", "quadrupole_coupling_size_MHz": 0.192, "highest_NQR_line_MHz": 0.147}, "H3": {"Vzz_1e21_V_per_m2": 3.66, "asymmetry": 0.11, "isotope": "2H", "quadrupole_coupling_size_MHz": 0.253, "highest_NQR_line_MHz": 0.197}, "H4": {"Vzz_1e21_V_per_m2": 3.1, "asymmetry": 0.13, "isotope": "2H", "quadrupole_coupling_size_MHz": 0.214, "highest_NQR_line_MHz": 0.167}, "H5": {"Vzz_1e21_V_per_m2": 2.63, "asymmetry": 0.22, "isotope": "2H", "quadrupole_coupling_size_MHz": 0.182, "highest_NQR_line_MHz": 0.147}, "H6": {"Vzz_1e21_V_per_m2": 3.99, "asymmetry": 0.12, "isotope": "2H", "quadrupole_coupling_size_MHz": 0.275, "highest_NQR_line_MHz": 0.215}, "H7": {"Vzz_1e21_V_per_m2": 2.68, "asymmetry": 0.06, "isotope": "2H", "quadrupole_coupling_size_MHz": 0.185, "highest_NQR_line_MHz": 0.142}, "H8": {"Vzz_1e21_V_per_m2": 3.33, "asymmetry": 0.14, "isotope": "2H", "quadrupole_coupling_size_MHz": 0.23, "highest_NQR_line_MHz": 0.181}, "H9": {"Vzz_1e21_V_per_m2": 2.77, "asymmetry": 0.07, "isotope": "2H", "quadrupole_coupling_size_MHz": 0.191, "highest_NQR_line_MHz": 0.147}, "H10": {"Vzz_1e21_V_per_m2": 2.96, "asymmetry": 0.13, "isotope": "2H", "quadrupole_coupling_size_MHz": 0.205, "highest_NQR_line_MHz": 0.16}, "H11": {"Vzz_1e21_V_per_m2": 3.11, "asymmetry": 0.15, "isotope": "2H", "quadrupole_coupling_size_MHz": 0.215, "highest_NQR_line_MHz": 0.17}, "H12": {"Vzz_1e21_V_per_m2": 3.73, "asymmetry": 0.14, "isotope": "2H", "quadrupole_coupling_size_MHz": 0.258, "highest_NQR_line_MHz": 0.202}, "H13": {"Vzz_1e21_V_per_m2": 2.78, "asymmetry": 0.06, "isotope": "2H", "quadrupole_coupling_size_MHz": 0.192, "highest_NQR_line_MHz": 0.147}, "H14": {"Vzz_1e21_V_per_m2": 2.96, "asymmetry": 0.16, "isotope": "2H", "quadrupole_coupling_size_MHz": 0.204, "highest_NQR_line_MHz": 0.161}, "H15": {"Vzz_1e21_V_per_m2": 3.8, "asymmetry": 0.13, "isotope": "2H", "quadrupole_coupling_size_MHz": 0.263, "highest_NQR_line_MHz": 0.206}, "O1": {"Vzz_1e21_V_per_m2": -13.4, "asymmetry": 0.89, "isotope": "17O", "quadrupole_coupling_size_MHz": 8.29, "highest_NQR_line_MHz": 2.23}, "O2": {"Vzz_1e21_V_per_m2": -14.1, "asymmetry": 0.78, "isotope": "17O", "quadrupole_coupling_size_MHz": 8.74, "highest_NQR_line_MHz": 2.4}, "O3": {"Vzz_1e21_V_per_m2": -15.3, "asymmetry": 0.28, "isotope": "17O", "quadrupole_coupling_size_MHz": 9.47, "highest_NQR_line_MHz": 2.8}, "O4": {"Vzz_1e21_V_per_m2": -13.3, "asymmetry": 0.64, "isotope": "17O", "quadrupole_coupling_size_MHz": 8.21, "highest_NQR_line_MHz": 2.31}, "O5": {"Vzz_1e21_V_per_m2": -14.3, "asymmetry": 0.76, "isotope": "17O", "quadrupole_coupling_size_MHz": 8.87, "highest_NQR_line_MHz": 2.44}, "O6": {"Vzz_1e21_V_per_m2": -13.5, "asymmetry": 0.59, "isotope": "17O", "quadrupole_coupling_size_MHz": 8.38, "highest_NQR_line_MHz": 2.37}, "O7": {"Vzz_1e21_V_per_m2": -18.5, "asymmetry": 0.43, "isotope": "17O", "quadrupole_coupling_size_MHz": 11.4, "highest_NQR_line_MHz": 3.32}, "N1": {"Vzz_1e21_V_per_m2": -9.78, "asymmetry": 0.24, "isotope": "14N", "quadrupole_coupling_size_MHz": 4.84, "highest_NQR_line_MHz": 3.92}, "N2": {"Vzz_1e21_V_per_m2": -5.72, "asymmetry": 0.57, "isotope": "14N", "quadrupole_coupling_size_MHz": 2.83, "highest_NQR_line_MHz": 2.53}, "N3": {"Vzz_1e21_V_per_m2": -4.22, "asymmetry": 0.66, "isotope": "14N", "quadrupole_coupling_size_MHz": 2.08, "highest_NQR_line_MHz": 1.91}, "N4": {"Vzz_1e21_V_per_m2": -4.77, "asymmetry": 0.52, "isotope": "14N", "quadrupole_coupling_size_MHz": 2.36, "highest_NQR_line_MHz": 2.08}, "Cl": {"Vzz_1e21_V_per_m2": 36.0, "asymmetry": 0.12, "Vzz_axis": "towards a neighbouring C", "isotope": "35Cl", "quadrupole_coupling_size_MHz": 71.1, "highest_NQR_line_MHz": 35.6}}}, "structure": {"cell": {"a": 7.246, "b": 9.619, "c": 10.401, "alpha": 92.64, "beta": 92.53, "gamma": 94.96}, "sites": [["C", "2i", 0.0006, 0.3213, 0.2933], ["C", "2i", 0.0604, 0.4545, 0.3431], ["C", "2i", 0.1745, 0.7014, 0.767], ["C", "2i", 0.2061, 0.4576, 0.7263], ["C", "2i", 0.2369, 0.8499, 0.809], ["C", "2i", 0.2373, 0.0325, 0.9785], ["C", "2i", 0.2477, 0.4789, 0.41], ["C", "2i", 0.2814, 0.5883, 0.7785], ["C", "2i", 0.3112, 0.333, 0.7363], ["C", "2i", 0.4291, 0.5275, 0.1436], ["C", "2i", 0.4677, 0.6033, 0.8434], ["C", "2i", 0.4865, 0.3461, 0.7996], ["H", "2i", 0.0782, 0.6222, 0.0673], ["H", "2i", 0.0892, 0.2367, 0.3009], ["H", "2i", 0.1158, 0.3718, 1.005], ["H", "2i", 0.1044, 0.2116, 0.6374], ["H", "2i", 0.1173, 0.8186, 0.9766], ["H", "2i", 0.1767, 0.8891, 0.5551], ["H", "2i", 0.1598, 0.1077, 0.9284], ["H", "2i", 0.2009, 0.9477, 0.4221], ["H", "2i", 0.2047, 0.0364, 0.0797], ["H", "2i", 0.2201, 0.6889, 0.4426], ["H", "2i", 0.2901, 0.1228, 0.696], ["H", "2i", 0.3261, 0.188, 0.3833], ["H", "2i", 0.3846, 0.0628, 0.9717], ["H", "2i", 0.4283, 0.6236, 0.5011], ["H", "2i", 0.4448, 0.0809, 0.3208], ["O", "2i", 0.0183, 0.3165, 0.9529], ["O", "2i", 0.1364, 0.8702, 0.4653], ["O", "2i", 0.2736, 0.5139, 0.0856], ["O", "2i", 0.3115, 0.9267, 0.7285], ["O", "2i", 0.3222, 0.0905, 0.3528], ["O", "2i", 0.3461, 0.379, 0.419], ["O", "2i", 0.4586, 0.2846, 0.115], ["N", "2i", 0.0407, 0.4367, 0.6656], ["N", "2i", 0.1909, 0.8913, 0.9246], ["N", "2i", 0.2325, 0.2146, 0.6832], ["N", "2i", 0.2992, 0.6071, 0.4563], ["Cl", "2i", 0.3877, 0.7977, 0.198]], "relaxed_in": "r²SCAN+rVV10", "starting_structure": "a measured one from the Crystallography Open Database"}, "ground_state": {"method": "r²SCAN+rVV10", "program": "dft", "energy_above_hull_meV_per_atom": 197, "magnetic_order": "none"}, "notes_on_the_results": {"notes": ["By Löwdin's projections, Cl's p orbital along the axis of Vzz holds 1.26 electrons, and the two across it 1.93 each on average. These counts move charge from anions to cations, so they compare only between sites with like neighbours, and to about 0.03 electron. In our tests such counts followed large changes of a gradient, but not always those of about 10%.", "Where the asymmetry is near 1, Vzz's sign and axis say little.", "The remaining notes are on the crystal's structure and ground state.", "In our tests on crystals of molecules, so narrow a gap in r²SCAN+rVV10 was typically 25 to 40% narrower than HSE06's, which may itself be too narrow."]}, "run_times": {"this_property": ["r²SCAN+rVV10 single point with electric field gradients (78 atoms, 60 k-points): 54 s on 16 vCPUs (Intel Xeon).", "r²SCAN+rVV10 single point (78 atoms, 60 k-points): 81 s on 16 vCPUs (Intel Xeon).", "Together these used 36 vCPU-minutes."]}}